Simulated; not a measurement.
{"formula": "MnOF", "space_group": "C2", "property": "magnetic ground state among collinear orders", "method": {"name": "r²SCAN+U (U = 1.7 eV on Mn)", "program": "dft", "known_error": "On oxides and halides with a U in our tests, it told rightly whether a magnet has a net moment or is an antiferromagnet in 158 of 184, missed measured ordered moments by 0.3 μB on average, and gave an order to 10 of 11 that really have none. Its competing phases and elements may have used any of our builds. Put on one zero, their energies agreed within 0.13 meV per atom in nine of ten, but about one magnetic run in fifty ended in another state."}, "notes": ["The moments are spins alone, and a site's is that within a sphere whose radius is about 0.4 of its atom's shortest bond.", "A label such as Mn1 counts that element's sites, in the structure's order.", "In our tests on oxides, the gap in r²SCAN with a U missed measured ones by 0.5 eV on average, and was about as often too wide as too narrow."], "caution": "Some of these results are doubtful; see the notes after them.", "structure": {"cell": {"a": 6.419, "b": 6.446, "c": 12.546, "beta": 90.16}, "sites": [["Mn", "2a", 0, 0, 0], ["Mn", "2b", 0, 0.0759, 0.5], ["Mn", "4c", 0.0005, 1.0109, 0.7487], ["Mn", "4c", 0.0304, 0.5479, 0.6235], ["Mn", "4c", 0.0314, 0.5372, 0.1247], ["O", "2a", 0, 0.7033, 0], ["O", "2b", 0, 0.3694, 0.5], ["O", "4c", 0.0074, 0.7217, 0.7449], ["O", "4c", 0.174, 0.0482, 0.3753], ["O", "4c", 0.1783, 0.0136, 0.8766], ["F", "2a", 0, 0.2994, 0], ["F", "2b", 0, 0.7743, 0.5], ["F", "4c", 0.0092, 0.3187, 0.2398], ["F", "4c", 0.2278, 0.0502, 0.6253], ["F", "4c", 0.2303, 0.011, 0.1245]], "relaxed_in": "r²SCAN+U (U = 1.7 eV on Mn)", "starting_structure": "a calculated one from the Materials Project"}, "values": {"magnetic_order": "ferromagnetic", "kind_of_order_is_decided_in_this_method": true, "net_moment_μB_per_formula_unit": 4.0, "magnetisation_T": 1.44, "site_moments_μB": {"Mn1": 3.43, "Mn2": 3.4, "Mn3": 3.39, "Mn4": 3.4, "Mn5": 3.34, "O1": -0.06, "O2": -0.04, "O4": -0.05, "O5": -0.06, "F1": 0.06, "F2": 0.07, "F3": 0.04, "F4": 0.07, "F5": 0.06}, "list_of_orders": [{"order": "parallel spins", "energy_meV_per_magnetic_atom": 0}, {"order": "spins opposed in none of the Mn4–Mn4 pairs at 3.12 Å, all of the Mn2–Mn3 pairs at 3.15 Å, none of the Mn1–Mn3 pairs at 3.15 Å, all of the Mn2–Mn4 pairs at 3.40 Å, all at 3.74 Å, none of the Mn3–Mn5 pairs at 3.75 Å and none of the Mn1–Mn5 pairs at 3.76 Å", "energy_meV_per_magnetic_atom": 10.9}, {"order": "spins opposed in none of the Mn4–Mn4 pairs at 3.12 Å, none of the Mn2–Mn3 pairs at 3.15 Å, none of the Mn1–Mn3 pairs at 3.15 Å, all of the Mn2–Mn4 pairs at 3.40 Å, half at 3.74 Å, none of the Mn3–Mn5 pairs at 3.75 Å and all of the Mn1–Mn5 pairs at 3.76 Å", "energy_meV_per_magnetic_atom": 12.1}, {"order": "spins opposed in all of the Mn4–Mn4 pairs at 3.12 Å, half of the Mn2–Mn3 pairs at 3.15 Å, half of the Mn1–Mn3 pairs at 3.15 Å, half of the Mn2–Mn4 pairs at 3.40 Å, half at 3.74 Å, none of the Mn3–Mn5 pairs at 3.75 Å and half of the Mn1–Mn5 pairs at 3.76 Å", "energy_meV_per_magnetic_atom": 17.6}]}, "ground_state": {"method": "r²SCAN+U", "program": "dft", "energy_above_hull_meV_per_atom": 31}, "notes_on_the_results": {"notes": ["By their coarse meshes of k-points, the list's energies can be several meV off.", "Another structure of this formula, one from the Materials Project in space group Cmmm, lies 18 meV per atom below the crystal.", "This is the lowest state found from 34 collinear starts. The list's distances and energies, per Mn, are from rougher runs with fewer k-points, on the structure relaxed from parallel spins. With the two compared states relaxed and with the full k-points, the best other state lies 10.4 meV per Mn higher. The list leaves out further states, from +13.2 up.", "The electrons with a U may settle in several states, and this is the lowest that a search found in this cell."]}}